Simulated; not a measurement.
{"title": "GaCl(g) → GaCl*, on GaN(000-1)-2×2 with Ga adatoms", "sort": "adsorption of a growth species", "process": "epitaxy on GaN from the vapour, or its doping, pretreatment or contamination", "equation": "GaCl(g) → GaCl*", "surface": "GaN(000-1)-2×2 with Ga adatoms: the face that ends in N, with one adatom over a hollow and one rest atom in each 2×2 unit. It is clean. In the equation, * marks a group on the surface.", "molecules": ["gallium monochloride"], "series": [{"series": "adsorption of a growth species, as the face changes (reaction: GaCl(g) → GaCl*; crystal: GaN; cover: none)", "what_changes": "the face", "here": "(000-1)-2×2 with metal adatoms"}, {"series": "adsorption of a growth species, as the reaction changes (crystal: GaN; face: (000-1)-2×2 with metal adatoms; cover: none)", "what_changes": "the reaction", "here": "GaCl(g) → GaCl*"}, {"series": "adsorption of a growth species, as the crystal changes (reaction: GaCl(g) → GaCl*; face: (000-1)-2×2 with metal adatoms; cover: none)", "what_changes": "the crystal", "here": "GaN"}], "method": {"slab": "The slab has 8 atomic layers, and was built at the bulk's r²SCAN+rVV10 lattice constants. Its lowest two layers are held, as is the underside's ending of H on three dangling bonds in four and NH₃ on the fourth. The top's reconstruction and cover were chosen, and weren't tested against others. For this record DFT relaxed all but the 45 held atoms of the slab's 120 (Ga₅₁N₅₁H₁₈), in a periodic cell of 11.01 by 11.01 Å at 120° (1.05 nm²) that is 27.5 Å high.", "dft": "Plane-wave PAW DFT in our DFT code, with a cutoff of 510 eV (around which the plane waves fade out), a 2×2 mesh of k-points shifted from Γ by 0.5 and 0.5 of a step, Gaussian smearing of 0.02 eV and a dipole correction. Each gas is one molecule in a box, at the same cutoff. Structures were converged on r²SCAN+rVV10's own forces, to 0.03 eV/Å unless a doubt says otherwise, by our optimiser, in which a learned potential only chooses the next point. Each energy is then a single point with a search for lower electronic states, magnetic ones included. The values in HSE06-D3(BJ), rev-vdW-DF2, RPBE and ωB97M-V are such single points on r²SCAN+rVV10's structures, and not those methods' own minima or saddles. RPBE has no dispersion term, so can put a state that dispersion binds, as it does a large adsorbed molecule, far too high.", "search": "Where a state's sites or forms were searched, that was done with the potential PET-MAD (PET-MAD-S 1.6, learned from r²SCAN without spin), with D3(BJ) added. DFT relaxed the lowest few, and its lowest is given, passing over any that were seen to have split or swapped atoms. A lower form may exist. The potential also began with the molecule inside the surface's bonds, and from the forms that like molecules took on like faces."}, "known_errors": ["This sort of step hasn't been checked against measurements. Where 17 of our saddles' energies from the gas were set against experiments, mostly for small molecules on silicon and metals, r²SCAN+rVV10 was off by 0.38 eV on average (70% of their mean size), and too low in 16. On the same structures the error was 0.30 eV (55%) in rev-vdW-DF2, 0.28 eV (51%) in RPBE.", "On our structures, mostly of non-metals, VASP's single points repeated 133 of r²SCAN+rVV10's barriers to 0.008 eV on average (1% of their mean size), and 159 reaction energies to 0.012 eV (1%). A finer k-mesh moved such values by under 0.01 eV on average (under 1%), and by 0.17 eV at most.", "Energies are electronic ones, extrapolated to no smearing, with no zero-point, thermal or entropy terms and no spin–orbit coupling. They hold for this slab and coverage, and the slab's size wasn't varied for this case."], "doubts": ["Some of these results are doubtful; see the notes after them."], "values": [{"quantity": "adsorption energy", "definition": "The energy with the molecule in the lowest place that was found, less that of the surface and the molecule apart, so it's negative where it binds. No path from the gas was calculated. Forms in which its metal takes a lattice atom's site, or its ligand passes to the surface, can lie lower, and were passed over.", "eV": {"r²SCAN+rVV10": -2.55, "HSE06-D3(BJ)": -2.86, "rev-vdW-DF2": -2.27, "RPBE": -1.81}, "agreement": "The slab's 3 methods with dispersion agree on the sign, and span 0.59 eV, or 23% of r²SCAN+rVV10's value. RPBE, without dispersion, has the same sign as r²SCAN+rVV10."}], "states": {"about": "All of these are r²SCAN+rVV10's, unless a key names another method. An atom's number is its place in the cell, and a bonded neighbour is any atom within about 1.3 times the sum of the covalent radii, which at a saddle can be a mere contact. A slab's gap and edges are those of the whole thin slab at its k-points, surface states and underside included, so they aren't the material's own. Those points omit Γ, so they can overstate even the slab's gap, and serve only to compare states. Where a molecule has no bound empty level, its LUMO is a state of its box. The dipole is the whole cell's, and is positive where its positive end is on top.", "each": [{"state": "the surface", "formula": "Ga₅₁N₅₁H₁₈", "forms_relaxed_by_dft": 1, "gap_eV": {"r²SCAN+rVV10": 1.22, "HSE06-D3(BJ)": 1.91}, "band_edges_from_the_vacuum_eV": {"r²SCAN+rVV10": {"highest_filled": -5.01, "lowest_empty": -3.79}, "HSE06-D3(BJ)": {"highest_filled": -5.22, "lowest_empty": -3.31}}, "dipole_e_Å": -0.21}, {"state": "GaCl in the gas", "formula": "GaCl", "bonded_neighbours_Å": {"Ga1": "Cl2 2.20", "Cl2": "Ga1 2.20"}, "bader_charges_e": {"Ga1": 0.65, "Cl2": -0.65}, "homo_lumo_gap_eV": {"r²SCAN+rVV10": 4.64, "HSE06-D3(BJ)": 5.15}}, {"state": "GaCl on the surface", "formula": "Ga₅₂N₅₁H₁₈Cl", "forms_relaxed_by_dft": 7, "bonded_neighbours_Å": {"Ga121": "N2 2.05, N3 2.05, N12 2.05, Cl122 2.12", "Cl122": "Ga121 2.12"}, "bader_charges_e": {"Ga121": 1.61, "Cl122": -0.59}, "gap_eV": {"r²SCAN+rVV10": 1.19, "HSE06-D3(BJ)": 1.91}, "band_edges_from_the_vacuum_eV": {"r²SCAN+rVV10": {"highest_filled": -5.59, "lowest_empty": -4.4}, "HSE06-D3(BJ)": {"highest_filled": -5.91, "lowest_empty": -4.0}}, "dipole_e_Å": -0.62, "positions_Å": "N2 7.52 -0.02 16.73; N3 10.01 1.42 16.73; N12 9.99 -1.41 16.63; Ga121 9.19 -0.03 17.92; Cl122 9.27 -0.18 20.04"}]}, "notes_on_the_results": {"doubts": ["With the molecule on it, the slab's own N2–Ga118 and N3–Ga118 parted, so the adsorption energy includes that opening."]}, "run_times": ["relaxations with the learned potential PET-MAD and D3(BJ), 4 runs (122 atoms): 100 to 155 s each on 8 vCPUs (AMD EPYC, Intel Xeon).", "r²SCAN+rVV10 relaxation in our DFT code, with the learned potential PET-MAD choosing the steps, 8 runs (120 to 122 atoms): 55 to 773 s each on 16 vCPUs (AMD EPYC, Intel Xeon).", "r²SCAN+rVV10 single point in our DFT code, with a search for lower electronic states, 8 runs (120 to 122 atoms): 99 to 749 s each on 16 vCPUs (AMD EPYC, Intel Xeon).", "rev-vdW-DF2 single point in our DFT code, with a search for lower electronic states, 2 runs (120 to 122 atoms): 103 to 191 s each on 16 vCPUs (AMD EPYC).", "RPBE single point in our DFT code, with a search for lower electronic states, 2 runs (120 to 122 atoms): 103 to 133 s each on 16 vCPUs (AMD EPYC).", "HSE06-D3(BJ) single point in our DFT code, with a search for lower electronic states (120 atoms): 976 s on 16 vCPUs (AMD EPYC).", "ωB97M-V single point in our DFT code, with a search for lower electronic states (120 atoms): 1,867 s on 16 vCPUs (AMD EPYC).", "r²SCAN+rVV10 relaxation of a molecule in our DFT code, with the learned potential PET-MAD choosing the steps (2 atoms): 15 s on 8 vCPUs (AMD EPYC).", "r²SCAN+rVV10 single point of a molecule in our DFT code, with a search for lower electronic states (2 atoms): 13 s on 8 vCPUs (AMD EPYC).", "rev-vdW-DF2 single point of a molecule in our DFT code, with a search for lower electronic states (2 atoms): 8 s on 8 vCPUs (AMD EPYC).", "RPBE single point of a molecule in our DFT code, with a search for lower electronic states (2 atoms): 5 s on 8 vCPUs (AMD EPYC).", "HSE06-D3(BJ) single point of a molecule in our DFT code, with a search for lower electronic states (2 atoms): 11 s on 8 vCPUs (AMD EPYC).", "ωB97M-V single point of a molecule in our DFT code, with a search for lower electronic states (2 atoms): 25 s on 8 vCPUs (AMD EPYC).", "HSE06-D3(BJ) single point in our DFT code, with a search for lower electronic states (122 atoms): 30 s on one H100."]}